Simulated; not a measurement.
{"material": "Cu(001) on ZrO₂(101) (tetragonal zirconia structure)", "family": "metal films on oxides and halides", "design": {"metal": "Cu(001)", "substrate": "t-ZrO2(101)"}, "interface": "Cu(001) on ZrO₂(101) (tetragonal zirconia structure)", "metal_structure": "fcc", "model": "A clean film on a clean face, at 0 K. It is strained to a common cell with at least six of its atoms to a layer, and never to a smaller one or a multiple of that, even where the two lattices match, so it usually meets the face at many different sites. The work of adhesion is the work to part them, or twice the metal's surface energy if that is less. The contact angle follows from it by the Young–Dupré equation.", "method": "r²SCAN+rVV10 with PAW at 450 eV, in the DFT code. The learned potential PET-MAD searched for the face's reconstruction and the film's placing, and DFT relaxed the lowest that it found, with the ceramic's lower half held and the film's outer layers rigid. There is no dipole correction. Each material's crystal and surface energy, and an insulator's band edges, were calculated once beforehand, and aren't among this design's timed runs.", "check_against_measurements": {"summary": "The work of adhesion was compared with published wetting, mostly read at second hand (Harding 1970, Ogino 1973, Li 1992, Gladkikh 2015, and others). Nearly all is of liquid drops, whose works were divided by 0.78, the median ratio of the liquids' measured tensions to the calculated surface energies. On 46 pairs, changes were 0.73 J/m² off, against 0.84 for predicting none, but changes of substrate alone were no better than predicting none, and Fe, Co and Ni on silica came out about 1 J/m² too low. So the least change is supported only for a change of metal. A single contact angle, fitted to all pairs, does better, at 0.60. Pairs that reacted in the laboratory were left out, though some are allowed here, such as Ti on MgO. The angle was not scored, and the height and the barrier are unchecked. Three pairs that were found later, on Y₂O₃ and BaTiO₃, were missed by 0.4 to 0.6 J/m², and leave those figures nearly as they are. Only 16 of the listed crystals were compared, so the rest are unchecked, as are films of Sb, Bi and compounds.", "properties": {"work of adhesion": {"bar": "missed, with an error in a change of 0.73 J/m² where at most 0.45 was allowed, and 73% of signs right where 80% were needed", "least_change_taken_as_resolved": "0.8 J/m²"}}, "failed": {"a work of adhesion's change between two substrates": "an error in a change of 0.68 J/m², against a bar of 0.45 and 0.60 for predicting no change"}}, "work_of_adhesion_J_per_m2": 1.07, "work_to_part_J_per_m2": 1.07, "work_to_part_before_sides_relax_J_per_m2": 1.35, "work_to_part_by_PET_MAD_J_per_m2": 0.77, "given_back_as_sides_relax_J_per_m2": {"film": 0.07, "ceramic": 0.21}, "contact_angle_degrees": 118, "metal_surface_energy_J_per_m2": 2.02, "ceramic_surface_energy_mean_of_both_faces_J_per_m2": 1.48, "first_layer_above_highest_ceramic_atom_angstrom": 1.75, "first_layer_to_nearest_ceramic_atom": {"Cu–O": {"least_angstrom": 2.02, "mean_angstrom": 2.44, "film_atoms": 15, "film_atoms_near_the_least": 9, "near_means_within_angstrom": 0.35}, "Cu–Zr": {"least_angstrom": 2.82, "mean_angstrom": 3.11, "film_atoms": 15, "film_atoms_near_the_least": 10, "near_means_within_angstrom": 0.35}}, "in_the_top_angstrom_of_a_cell_of_the_bare_face": "2 O and 2 Zr", "area_angstrom2": 90.9, "film_principal_strains": [-0.006, -0.0388], "angle_as_laid_between_film_shortest_in_plane_bond_and_face_shortest_repeat_degrees": 30.4, "k_mesh": [4, 2, 1], "electron_barrier_with_HSE06_edges_eV": 1.61, "ceramic_HSE06_gap_on_its_mesh_eV": 5.71, "barrier_range_over_the_middle_atoms_eV": 0.51, "barrier_definition": "The bulk's HSE06 conduction edge, lined up on the electrostatic potential at the slab's middle atoms, less the slab's r²SCAN+rVV10 Fermi level. The range is the span of those atoms' line-ups. That span is between single sites of a thin, relaxed slab, and isn't the mean's error. In 173 test designs the innermost atoms alone moved the mean by at most about 0.25 eV.", "bulk_HSE06_and_r2SCAN_edges_seconds_on_16_CPUs": 43, "structure_relaxed_by_PET_MAD": {"cell_angstrom": [[-6.321, 3.593, 0.0], [-6.321, -10.78, 0.0], [0.0, 0.0, 26.1]], "elements": ["O", "O", "O", "O", "O", "O", "O", "O", "Zr", "Zr", "Zr", "Zr", "Zr", "Zr", "Zr", "Zr", "O", "O", "O", "O", "O", "O", "O", "O", "O", "O", "O", "O", "O", "O", "O", "O", "Zr", "Zr", "Zr", "Zr", "Zr", "Zr", "Zr", "Zr", "O", "O", "O", "O", "O", "O", "O", "O", "O", "O", "O", "O", "O", "O", "O", "O", "Zr", "Zr", "Zr", "Zr", "Zr", "Zr", "Zr", "Zr", "O", "O", "O", "O", "O", "O", "O", "O", "Cu", "Cu", "Cu", "Cu", "Cu", "Cu", "Cu", "Cu", "Cu", "Cu", "Cu", "Cu", "Cu", "Cu", "Cu", "Cu", "Cu", "Cu", "Cu", "Cu", "Cu", "Cu", "Cu", "Cu", "Cu", "Cu", "Cu", "Cu", "Cu", "Cu", "Cu", "Cu", "Cu", "Cu", "Cu", "Cu", "Cu", "Cu", "Cu", "Cu", "Cu", "Cu", "Cu", "Cu", "Cu", "Cu", "Cu", "Cu", "Cu", "Cu", "Cu", "Cu", "Cu", "Cu", "Cu", "Cu", "Cu", "Cu", "Cu", "Cu"], "positions_angstrom": [[-7.342, -5.202, 5.5], [-7.342, -1.609, 5.5], [-7.342, -8.796, 5.5], [-1.021, -1.609, 5.5], [-10.836, -7.143, 5.751], [-4.515, -7.143, 5.751], [-4.515, 0.044, 5.751], [-4.515, -3.549, 5.751], [-5.489, -8.908, 6.36], [-5.489, -5.314, 6.36], [-5.489, 1.873, 6.36], [-5.489, -1.721, 6.36], [-8.568, -7.261, 6.455], [-8.568, -3.668, 6.455], [-2.247, -0.074, 6.455], [-2.247, -3.668, 6.455], [-9.403, -5.397, 7.049], [-9.403, -1.803, 7.049], [-9.403, -8.99, 7.049], [-3.082, -1.803, 7.049], [-6.687, -7.078, 7.276], [-6.687, -3.484, 7.276], [-0.366, 0.109, 7.276], [-6.687, 0.109, 7.276], [-5.256, -8.886, 8.438], [-5.256, -5.293, 8.438], [-5.256, 1.894, 8.438], [-5.256, -1.7, 8.438], [-8.82, -7.187, 8.737], [-8.82, -3.594, 8.737], [-2.499, -0.0, 8.737], [-2.499, -3.594, 8.737], [-9.674, -5.39, 9.327], [-3.353, -5.39, 9.327], [-3.353, 1.797, 9.327], [-3.353, -1.797, 9.327], [-6.514, -7.187, 9.327], [-6.514, -3.594, 9.327], [-0.192, -0.0, 9.327], [-6.514, -0.0, 9.327], [-7.356, -5.356, 10.019], [-7.375, -1.788, 9.965], [-7.369, -8.972, 9.979], [-7.358, 1.785, 10.01], [-10.959, -7.121, 10.19], [-4.635, -7.108, 10.251], [-4.635, 0.1, 10.213], [-4.615, -3.511, 10.23], [-9.522, -5.418, 11.415], [-3.14, -5.296, 11.447], [-9.525, -8.901, 11.414], [-3.164, -1.64, 11.396], [-6.894, -7.173, 11.754], [-6.75, -3.514, 11.765], [-0.473, 0.005, 11.704], [-6.737, -0.029, 11.755], [-7.626, -5.332, 12.318], [-7.641, -1.784, 12.36], [-7.647, -9.01, 12.305], [-1.288, -1.834, 12.281], [-10.797, -7.154, 12.239], [-4.481, -7.171, 12.296], [-4.425, 0.041, 12.259], [-4.448, -3.554, 12.273], [-5.406, -8.961, 12.874], [-5.356, -5.362, 12.745], [-5.361, 1.829, 12.898], [-5.214, -1.741, 12.988], [-9.068, -7.155, 13.368], [-8.923, -3.646, 13.141], [-2.592, 0.166, 13.277], [-2.587, -3.394, 13.186], [-13.881, -7.535, 15.031], [-12.341, -5.492, 14.914], [-11.345, -3.229, 15.274], [-10.023, -1.147, 15.21], [-15.071, -9.777, 15.057], [-11.774, -8.712, 14.958], [-10.205, -6.645, 15.143], [-9.138, -4.296, 15.048], [-7.833, -2.214, 15.233], [-12.953, -10.898, 15.188], [-16.026, -6.458, 15.109], [-14.492, -4.361, 15.048], [-13.465, -2.117, 15.249], [-12.222, -0.056, 15.185], [-17.33, -8.7, 15.03], [-15.549, -8.117, 16.908], [-14.221, -5.957, 16.92], [-12.974, -3.862, 16.962], [-11.726, -1.603, 17.024], [-10.45, 0.55, 16.949], [-13.389, -9.181, 16.911], [-12.076, -7.088, 16.858], [-10.798, -4.973, 16.917], [-9.596, -2.778, 16.997], [-8.316, -0.589, 16.999], [-11.288, -10.447, 16.935], [-10.009, -8.355, 16.923], [-8.734, -6.18, 17.012], [-7.53, -4.003, 17.001], [-6.205, -1.835, 17.0], [-13.809, -7.594, 18.819], [-12.544, -5.438, 18.819], [-11.28, -3.282, 18.819], [-10.016, -1.126, 18.819], [-15.073, -9.75, 18.819], [-11.702, -8.792, 18.819], [-10.437, -6.636, 18.819], [-9.173, -4.48, 18.819], [-7.909, -2.324, 18.819], [-12.966, -10.948, 18.819], [-15.916, -6.397, 18.819], [-14.651, -4.24, 18.819], [-13.387, -2.084, 18.819], [-12.123, 0.072, 18.819], [-17.18, -8.553, 18.819], [-15.494, -8.073, 20.6], [-14.23, -5.917, 20.6], [-12.966, -3.761, 20.6], [-11.702, -1.605, 20.6], [-10.437, 0.551, 20.6], [-13.387, -9.271, 20.6], [-12.123, -7.115, 20.6], [-10.859, -4.959, 20.6], [-9.595, -2.803, 20.6], [-8.33, -0.647, 20.6], [-11.28, -10.469, 20.6], [-10.016, -8.313, 20.6], [-8.752, -6.157, 20.6], [-7.488, -4.001, 20.6], [-6.223, -1.845, 20.6]]}, "structure_relaxed_by_DFT": {"cell_angstrom": [[-6.321, 3.593, 0.0], [-6.321, -10.78, 0.0], [0.0, 0.0, 26.1]], "elements": ["O", "O", "O", "O", "O", "O", "O", "O", "Zr", "Zr", "Zr", "Zr", "Zr", "Zr", "Zr", "Zr", "O", "O", "O", "O", "O", "O", "O", "O", "O", "O", "O", "O", "O", "O", "O", "O", "Zr", "Zr", "Zr", "Zr", "Zr", "Zr", "Zr", "Zr", "O", "O", "O", "O", "O", "O", "O", "O", "O", "O", "O", "O", "O", "O", "O", "O", "Zr", "Zr", "Zr", "Zr", "Zr", "Zr", "Zr", "Zr", "O", "O", "O", "O", "O", "O", "O", "O", "Cu", "Cu", "Cu", "Cu", "Cu", "Cu", "Cu", "Cu", "Cu", "Cu", "Cu", "Cu", "Cu", "Cu", "Cu", "Cu", "Cu", "Cu", "Cu", "Cu", "Cu", "Cu", "Cu", "Cu", "Cu", "Cu", "Cu", "Cu", "Cu", "Cu", "Cu", "Cu", "Cu", "Cu", "Cu", "Cu", "Cu", "Cu", "Cu", "Cu", "Cu", "Cu", "Cu", "Cu", "Cu", "Cu", "Cu", "Cu", "Cu", "Cu", "Cu", "Cu", "Cu", "Cu", "Cu", "Cu", "Cu", "Cu", "Cu", "Cu"], "positions_angstrom": [[-7.342, -5.202, 5.5], [-7.342, -1.609, 5.5], [-7.342, -8.796, 5.5], [-1.021, -1.609, 5.5], [-10.836, -7.143, 5.751], [-4.515, -7.143, 5.751], [-4.515, 0.044, 5.751], [-4.515, -3.549, 5.751], [-5.489, -8.908, 6.36], [-5.489, -5.314, 6.36], [-5.489, 1.873, 6.36], [-5.489, -1.721, 6.36], [-8.568, -7.261, 6.455], [-8.568, -3.668, 6.455], [-2.247, -0.074, 6.455], [-2.247, -3.668, 6.455], [-9.403, -5.397, 7.049], [-9.403, -1.803, 7.049], [-9.403, -8.99, 7.049], [-3.082, -1.803, 7.049], [-6.687, -7.078, 7.276], [-6.687, -3.484, 7.276], [-0.366, 0.109, 7.276], [-6.687, 0.109, 7.276], [-5.256, -8.886, 8.438], [-5.256, -5.293, 8.438], [-5.256, 1.894, 8.438], [-5.256, -1.7, 8.438], [-8.82, -7.187, 8.737], [-8.82, -3.594, 8.737], [-2.499, 0.0, 8.737], [-2.499, -3.594, 8.737], [-9.674, -5.39, 9.327], [-3.353, -5.39, 9.327], [-3.353, 1.797, 9.327], [-3.353, -1.797, 9.327], [-6.514, -7.187, 9.327], [-6.514, -3.594, 9.327], [-0.192, 0.0, 9.327], [-6.514, 0.0, 9.327], [-7.371, -5.356, 9.958], [-7.4, -1.786, 9.842], [-7.381, -8.976, 9.92], [-7.367, 1.785, 9.964], [-10.961, -7.13, 10.176], [-4.632, -7.112, 10.225], [-4.631, 0.098, 10.2], [-4.609, -3.523, 10.227], [-9.525, -5.417, 11.384], [-3.125, -5.332, 11.455], [-9.509, -8.89, 11.394], [-3.153, -1.629, 11.381], [-6.909, -7.175, 11.688], [-6.786, -3.497, 11.72], [-0.497, 0.005, 11.66], [-6.759, -0.05, 11.707], [-7.636, -5.336, 12.311], [-7.636, -1.784, 12.436], [-7.634, -9.011, 12.298], [-1.278, -1.851, 12.267], [-10.789, -7.154, 12.231], [-4.472, -7.168, 12.277], [-4.414, 0.036, 12.249], [-4.454, -3.57, 12.276], [-5.413, -8.958, 12.83], [-5.38, -5.367, 12.714], [-5.364, 1.826, 12.841], [-5.221, -1.745, 12.954], [-9.054, -7.101, 13.336], [-8.935, -3.699, 13.152], [-2.594, 0.198, 13.252], [-2.582, -3.388, 13.157], [-13.834, -7.557, 15.027], [-12.368, -5.481, 14.929], [-11.313, -3.247, 15.226], [-10.017, -1.142, 15.197], [-15.056, -9.772, 15.031], [-11.776, -8.78, 14.936], [-10.27, -6.686, 15.106], [-9.143, -4.373, 15.044], [-7.848, -2.264, 15.203], [-12.97, -10.944, 15.156], [-15.986, -6.446, 15.067], [-14.492, -4.313, 15.032], [-13.399, -2.094, 15.2], [-12.172, -0.015, 15.173], [-17.301, -8.664, 15.015], [-15.523, -8.11, 16.865], [-14.199, -5.943, 16.866], [-12.957, -3.834, 16.922], [-11.703, -1.606, 16.984], [-10.432, 0.557, 16.903], [-13.388, -9.225, 16.87], [-12.075, -7.118, 16.83], [-10.803, -4.985, 16.884], [-9.587, -2.801, 16.952], [-8.317, -0.625, 16.962], [-11.276, -10.464, 16.876], [-9.994, -8.364, 16.874], [-8.728, -6.176, 16.934], [-7.506, -4.015, 16.956], [-6.205, -1.846, 16.961], [-13.799, -7.604, 18.76], [-12.535, -5.448, 18.76], [-11.271, -3.292, 18.76], [-10.007, -1.136, 18.76], [-15.064, -9.76, 18.76], [-11.692, -8.802, 18.76], [-10.428, -6.646, 18.76], [-9.164, -4.49, 18.76], [-7.9, -2.334, 18.76], [-12.957, -10.958, 18.76], [-15.906, -6.406, 18.76], [-14.642, -4.25, 18.76], [-13.378, -2.094, 18.76], [-12.114, 0.062, 18.76], [-17.171, -8.562, 18.76], [-15.485, -8.083, 20.54], [-14.221, -5.927, 20.54], [-12.957, -3.771, 20.54], [-11.692, -1.615, 20.54], [-10.428, 0.541, 20.54], [-13.378, -9.281, 20.54], [-12.114, -7.125, 20.54], [-10.85, -4.969, 20.54], [-9.585, -2.813, 20.54], [-8.321, -0.657, 20.54], [-11.271, -10.479, 20.54], [-10.007, -8.323, 20.54], [-8.743, -6.167, 20.54], [-7.478, -4.011, 20.54], [-6.214, -1.854, 20.54]]}, "run_times": ["search of a film's placings with PET-MAD (132 atoms): 147 s on 16 vCPUs (AMD EPYC).", "r²SCAN+rVV10 relaxation of a slab, 5 runs (60 to 132 atoms): 32 to 384 s each on 16 vCPUs (AMD EPYC).", "r²SCAN+rVV10 levels of a slab (132 atoms): 158 s on 16 vCPUs (AMD EPYC)."]}